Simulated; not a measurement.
{"series": "The residual resistivity of NiSi (MnP type) with C between the sites (begun at the place that a DFT search chose)", "what_changes": "their number", "about": "These values are gathered from the members' own records, and the series may have further members that aren't given here. A pair of members is compared in the methods that have both. The methods disagree on it if two put it in opposite orders, each by more than any stated margin, and it's otherwise too close to tell if one is within that margin. Signs are counted likewise. A percentage is null where the mean size is within the margin. Agreement between methods doesn't show that they're right.", "quantities": [{"quantity": "the residual resistivity, in µΩ·cm", "methods_and_checks": ["The Kubo–Greenwood formula on plane-wave DFT in VASP, with our own extrapolation from an added scattering rate η to none, in three random supercells of about 200 sites, with their atoms at rest after relaxations by a learned potential and then PBEsol. The cells' scatter leaves a value unsure by several per cent or more, in all the methods alike, so close members' order is unsure. We didn't calculate whether a crystal would hold so much disorder. We compared about 680 of our results with about 3 defects for each 100 sites, in PBEsol, with the dilute limit by another method and program, which they needn't match exactly. In hosts with ample carriers, about 530 defects with no spin gave a median of 0.99 times that limit, with four fifths between 0.78 and 1.22 times, and all between 0.3 and 2.5. Another 70 weak scatterers, whose limit is under 5 µΩ·cm, gave 0.8 to 2.3 times, and 34 that were run with spin 0.2 to 1.9. In semimetals and other hosts with few carriers, 46 gave 0.1 to 3.3 times. That leaves out the cases that we call unresolved and ten whose guests lay in another place, and no larger amount was compared. The functionals share these errors, so their spread is no bound on them. This method narrowly passed its lab check on crystals. r²SCAN (or PBEsol, for three with moments) was off by a factor of 1.32 on average, where our limit for passing is 1.35, against the measured residual resistivities of 21 crystals with 2 to 26% of vacancies or solutes. It gave 0.6 to 1.3 times the measured value, but 3.5 times for one nitride whose perfect crystal is unstable. It put in the right order all ten pairs that differ only in amount, and whose measured values differ by over 20%. None had interstitials or exchanged atoms, and none was of NiAl, TiN, Ru, Mo, Rh or Ir."], "members": [{"member": "3.1 for each 100 of all its sites", "r²SCAN": 73.2, "PBEsol": 72.3, "LDA": 72.0}, {"member": "6.2 for each 100 of all its sites", "note": "A cell changed its shape by 4%, which a film's surroundings might not allow. A relaxation stopped early, with forces of up to 0.16 eV/Å and pressures of up to 0.6 GPa.", "r²SCAN": 148.0, "PBEsol": 142.0, "LDA": 140.0}, {"member": "12.0 for each 100 of all its sites", "note": "A cell changed its shape by 6%, which a film's surroundings might not allow. A relaxation stopped early, with forces of up to 0.12 eV/Å and pressures of up to 0.1 GPa.", "r²SCAN": 199.0, "PBEsol": 189.0, "LDA": 187.0}], "agreement": {"margin": 2.0, "all methods": {"on_each_member's_sign": {"agree": 3, "disagree": 0}, "on_each_pair's_order": {"agree": 3, "disagree": 0}}, "PBEsol against r²SCAN": {"on_each_member's_sign": {"agree": 3, "disagree": 0}, "on_each_pair's_order": {"agree": 3, "disagree": 0}, "mean_difference": -5.63, "mean_absolute_difference_as_percent_of_the_mean_size": 4.0, "mean_absolute_difference_in_changes_between_members_as_percent_of_their_mean_size": 7.2}, "LDA against r²SCAN": {"on_each_member's_sign": {"agree": 3, "disagree": 0}, "on_each_pair's_order": {"agree": 3, "disagree": 0}, "mean_difference": -7.07, "mean_absolute_difference_as_percent_of_the_mean_size": 5.0, "mean_absolute_difference_in_changes_between_members_as_percent_of_their_mean_size": 8.6}}}]}